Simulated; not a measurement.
{"formula": "MoCl2", "space_group": "Cmce", "property": "orbital make-up of the electronic states", "method": {"name": "r²SCAN+U+rVV10 (U = 2.7 eV on Mo), with Löwdin's projections of the states", "program": "our DFT code", "known_error": "In our tests on eleven compounds of Cr to Ni, VASP's U, which acts on other orbitals than our DFT code's, gave the d states 1 to 9 points more of the valence edge, in one made the lowest empty state another band's, and moved the d states' centre up by up to 0.4 eV and the anion's p down by up to 0.6 in the five where those were compared, while another choice of orbitals often changes a share by 10 to 60% of itself."}, "notes": ["Our DFT code projects the states on free atoms' orbitals, made orthogonal by Löwdin's method, and our own script averages over energy, so counts and shares are approximate.", "A shell's centre is the mean energy of the middle 80% of its filled states, over all its element's atoms, and its marks are the means around their 10% and 90% points. Its count includes its share of the bonds, so a formally empty shell has one too.", "Energies are from the valence-band top, and states are counted down to −17 eV. A shell may have gaps between its marks, so its centre is a mean and needn't be a level. Weight in a distant band can pull a mark far out, and the centre too.", "The U lowers the filled states of the shell that it acts on and raises the empty ones, so these figures depend on its size.", "The shares of the highest filled and the lowest empty state are means over any states that are degenerate with them. Those within 0.3 eV can differ, since a flatter band nearby can outweigh that state.", "The rest of the states lies in shells that aren't named, such as most elements' outer s, or in no orbital, as between the atoms. Most metals' empty p shells aren't projected on, so their neighbours' counts and shares take in part of that weight.", "The remaining notes are on the crystal's structure and ground state.", "A U works against bonds between atoms of Mo or W, and favours moments in their place. There are such bonds in this crystal, whose energy above the hull may therefore be much too high, unless the competing phases have them too.", "In our tests on five chlorides and bromides, the gap in r²SCAN with a U was up to 1.5 eV too narrow."], "caution": "The crystal's structure or ground state is in some doubt; see the notes after the results.", "structure": {"cell": {"a": 13.864, "b": 11.302, "c": 11.32}, "sites": [["Mo", "8d", 0.1329, 0, 0], ["Mo", "8f", 0, 0.0661, 0.1478], ["Mo", "8f", 0, 0.148, 0.9341], ["Cl", "8d", 0.3035, 0, 0], ["Cl", "8f", 0, 0.1463, 0.3534], ["Cl", "16g", 0.1264, 0.0795, 0.794], ["Cl", "16g", 0.1269, 0.2063, 0.0792]], "relaxed_in": "r²SCAN+U+rVV10 (U = 2.7 eV on Mo)", "starting_structure": "a measured one from the Crystallography Open Database"}, "values": {"filled_shells": {"Mo 4d": {"electrons_per_atom": 5.0, "centre_eV": -2.25, "lower_mark_eV": -6.1, "upper_mark_eV": -0.3}, "Cl 3p": {"electrons_per_atom": 5.3, "centre_eV": -3.32, "lower_mark_eV": -5.3, "upper_mark_eV": -0.7}}, "shares_within_0.3_eV_of_the_valence_band_top_percent": {"Mo 4d": 50, "Cl 3p": 48, "the rest": 2}, "shares_within_0.3_eV_of_the_conduction_band_bottom_percent": {"Mo 4d": 88, "Cl 3p": 9, "the rest": 3}, "shares_of_the_highest_filled_state_percent": {"Cl 3p": 54, "Mo 4d": 44, "the rest": 2}, "shares_of_the_lowest_empty_state_percent": {"Mo 4d": 100}}, "ground_state": {"method": "r²SCAN+U+rVV10", "program": "our DFT code", "energy_above_hull_meV_per_atom": 323, "magnetic_order": "none"}, "notes_on_the_results": {"notes": ["The remaining notes are on the crystal's structure and ground state.", "The lowest calculated mixture of competing phases rests on the fitted energy of Mo, with which that metal's compounds are usually off by 0.1 eV for each of its atoms, and seldom by over 0.3. Alloys and other metal-rich compounds of Mo are left out in r²SCAN+U+rVV10, and one of them might lower the mixture."]}, "run_times": {"this_property": ["Our DFT code, r²SCAN+U+rVV10 single point with density of states (36 atoms, 3×3×3 k-mesh, 245-point k-mesh for the density of states): 4.3 min on 16 vCPUs (Intel Xeon)."]}}